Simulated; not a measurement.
{"formula": "SrPtZnGa", "space_group": "R3m", "property": "orbital make-up of the electronic states", "method": {"name": "r²SCAN, with Löwdin's projections of the states", "program": "our DFT code", "known_error": "In our tests on 61 crystals, our DFT code and VASP agreed within 0.05 eV on a centre and 1 point on a share nine times in ten, but another choice of orbitals often changes a share by 10 to 60% of itself, and typically moves a centre by 0.1 eV, or by 0.3 for an early metal's d and 0.7 for a metal's p."}, "notes": ["Our DFT code projects the states on free atoms' orbitals, made orthogonal by Löwdin's method, and our own script averages over energy, so counts and shares are approximate.", "A shell's centre is the mean energy of the middle 80% of its filled states, over all its element's atoms, and its marks are the means around their 10% and 90% points. Its count includes its share of the bonds, so a formally empty shell has one too.", "In our tests against measurement (in arXiv:1505.05245 and arXiv:2007.11150), r²SCAN put the d states of Zn and Cd 1.6 to 3.2 eV too high.", "Energies are from the Fermi level, and states are counted down to −12 eV, or −17 for Zn 3d, Ga 4s and Ga 4p. A shell may have gaps between its marks, so its centre is a mean and needn't be a level. Weight in a distant band can pull a mark far out, and the centre too.", "Densities of states are of both spins, and are converged to about 5%, except beside narrow peaks and in dips. Those at the Fermi level are averaged over about 0.1 eV, so beside a steep edge they take in its tail.", "The rest of the states lies in shells that aren't named, such as most elements' outer s, or in no orbital, as between the atoms. Most metals' empty p shells aren't projected on, so their neighbours' counts and shares take in part of that weight.", "The empty d shell of Sr is projected on for the shares, and not for the counts.", "The d shell of Sr is wide enough to take in part of the neighbours' states, so its weight at the Fermi level can be too high.", "These states are calculated without spin–orbit coupling, which would split Pt 5d."], "values": {"filled_shells": {"Pt 5d": {"electrons_per_atom": 9.2, "centre_eV": -3.53, "lower_mark_eV": -5.2, "upper_mark_eV": -2.3}, "Zn 3d": {"electrons_per_atom": 10.0, "centre_eV": -7.57, "lower_mark_eV": -7.8, "upper_mark_eV": -7.1}, "Ga 4s": {"electrons_per_atom": 1.4, "centre_eV": -6.91, "lower_mark_eV": -9.1, "upper_mark_eV": -1.9}, "Ga 4p": {"electrons_per_atom": 2.9, "centre_eV": -3.0, "lower_mark_eV": -6.5, "upper_mark_eV": -0.4}}, "states_at_the_fermi_level_per_eV_per_atom": 0.39, "mean_states_per_eV_per_atom_in_ranges_from_the_fermi_level": {"−1.5 to 0 eV": 0.4, "−0.3 to 0 eV": 0.46, "0 to 0.3 eV": 0.4, "0 to 1.5 eV": 0.45}, "shares_at_the_fermi_level_percent": {"Ga 4p": 32, "Sr 4d": 28, "Pt 5d": 12, "Ga 4s": 2, "Zn 3d": 1, "the rest": 25}, "states_at_the_fermi_level_per_eV_per_atom_of_its_element": {"Sr 4d": 0.43, "Pt 5d": 0.19, "Zn 3d": 0.009, "Ga 4s": 0.035, "Ga 4p": 0.5}}, "structure": {"cell": {"a": 4.377, "c": 16.4}, "sites": [["Sr", "3a", 0, 0, 0], ["Pt", "3a", 0, 0, 0.1905], ["Zn", "3a", 0, 0, 0.8079], ["Ga", "3a", 0, 0, 0.527]], "relaxed_in": "r²SCAN", "starting_structure": "a calculated one from the Alexandria database"}, "ground_state": {"method": "r²SCAN", "program": "our DFT code", "energy_above_hull_meV_per_atom": 37, "magnetic_order": "none"}, "notes_on_the_results": {"notes": ["Within 1.5 eV of the Fermi level the density of states, per eV and atom and averaged over about 0.1 eV, is highest (0.52) at the upper end of that range. Within 1.5 eV of the Fermi level it is lowest (0.33) at +1.20 eV."]}, "run_times": {"this_property": ["Our DFT code, r²SCAN single point with density of states, 2 runs (4 atoms, 10×10×10 k-mesh, 18×18×18 k-mesh for the density of states): 21 s each on 16 vCPUs (AMD EPYC).", "Of these, the runs added for the analysis of the shells (methods run: r²SCAN) used 5.6 vCPU-minutes.", "Of these, the runs added for the analysis of the Fermi level (methods run: r²SCAN) used 5.6 vCPU-minutes.", "A calculation may also rest on runs that weren't added for it."]}}